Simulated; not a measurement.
{"step": "NO* → N* + O*", "face": "W(110)", "about": "Part of a network of reactions for the thermal atomic layer deposition of W on itself. The slab was cut from the crystal at rev-vdW-DF2's lattice (a = 3.172 Å), and is 6.7 Å thick, with its lowest 50% of atoms held. In rev-vdW-DF2's tests of this slab with Cl, CO and an adatom, a finer k-mesh than the energies' moved an energy of adsorption by up to 0.04 eV (2.1%), a wider cell (where the site was the same) by 0.010 eV (0.5%), and more held layers by 0.02 eV (0.8%), where the percentages are of those energies' mean size.", "method": "Plane-wave PAW DFT in our DFT code. rev-vdW-DF2 made the structures and vibrations, from starts that learned potentials proposed, and r²SCAN+rVV10, optB88-vdW and RPBE are single points on those structures. optB88-vdW is close kin to rev-vdW-DF2, so their agreement shows little, and RPBE has no dispersion, so it binds large fragments too weakly. A star marks what is adsorbed. Each fragment is alone in its cell on a clean face, where a film that grows is crowded and rough. Energies are electronic, with no zero-point energy unless they say so. The slab is W64, with its lowest 32 atoms held, in a cell of 1.14 nm² by 22.5 Å, with a dipole correction. Its k-mesh is 3×3 for structures and 3×3 for energies, which are extrapolated from a Gaussian smearing of 0.2 eV. Each energy had a search for lower electronic states. rev-vdW-DF2's also tested for a magnet, and the other methods have spin only where it found one. Wavenumbers are with the slab held still, so by the reduced mass the stretch of a bond to one of its atoms is too low, by up to about half where that atom is much the lighter. Reactants and products are each at their lowest found, and apart, from runs that aren't among those timed here. Atoms count as bonded within 1.22 times the sum of their covalent radii plus 0.1 Å, and hollows of different stacking aren't told apart.", "search": "The learned potential PET-MAD began 18 scans and 40 guesses with the bonds half made, and refined the lowest, which it also tried at 24 other places. Another learned potential climbed from 32 copies of the lowest tops. DFT tried 3 of the lowest paths, and a lower one may exist. Moves between sites and conformers are taken to be faster than the step. One calculator jumped between all these structures, which is the likely cause of any warning on its trajectory's energy.", "known_errors": ["Against 15 barriers of small molecules on Ru, Rh, Ir and NiAl, derived from measurements (three are those of functionals that match molecular beams, one of them RPBE), the mean absolute error was 0.41 eV (46% of the mean size) in rev-vdW-DF2, 0.50 (55%) in r²SCAN+rVV10, 0.35 (39%) in optB88-vdW and 0.16 (18%) in RPBE. On average rev-vdW-DF2 put the 7 from the gas 0.56 eV (77%) too low, the 5 splittings on the surface 0.29 eV (31%) too low and the 3 recombinations 0.28 eV (22%) too high. In rev-vdW-DF2, 29 differences between them of over 0.2 eV (0.87 on average) were 58% off, and 86% had the right sign. So rev-vdW-DF2 missed our pass mark (0.2 eV and 25%, with differences under 50% off and 85% right in sign). RPBE met it. Trends between faces are barely tested. No measured case had a halogen, a precursor or a large ligand, or was on Mo or a silicide.", "A random 162 steps were searched again on PET-MAD alone, about three times as hard and from another seed. In rev-vdW-DF2 its top was over 0.1 eV lower (about 14% of a typical barrier) in 24, and that much higher in 11. Only 10 of the lower ones were converged saddles that lead to the products, and those were at most 0.5 eV lower.", "As a test of the program alone, VASP made r²SCAN+rVV10 single points on the same structures for 1099 steps of smaller fragments without spin. Its barriers differed from our DFT code's by a mean 0.004 eV (0.6% of their mean size), and by at most 0.03."], "outcome": "The top is a saddle that was converged on DFT's forces, with a negative curvature along its mode. DFT relaxations from its two sides gave the structures before and after it. Those could stop at 0.05 eV/Å, so either may be a shelf and no true minimum. The saddle's mode hardly changes the reacting N–O distance, so it's mainly another motion, such as a turn, a slide or an approach to the slab.", "top_above_the_reactants_eV": {"rev-vdW-DF2": 0.01, "r²SCAN+rVV10": 0.0, "optB88-vdW": 0.02, "RPBE": 0.02, "range": "0.02 eV, of values near zero (0.02 eV without RPBE)"}, "reaction_energy_eV": {"rev-vdW-DF2": -3.39, "r²SCAN+rVV10": -3.69, "optB88-vdW": -3.41, "RPBE": -3.25, "range": "0.44 eV, 13% of their mean size (0.30 eV without RPBE)", "signs": "agree"}, "rates": {"about": "By transition-state theory, at kT/h over the highest in free energy of the top and the two sides, with no tunnelling, diffusion or count of equivalent paths. Where two fragments meet, a constant is per site, and is to be multiplied by both coverages. The adsorbate's atoms vibrate harmonically on a rigid slab, with imaginary modes and those under 50 cm⁻¹ raised to that, which understates the entropy of what is loosely bound.", "°C": [200, 300, 400], "forward": {"rev-vdW-DF2_zero_point_change_to_the_top_eV": -0.01, "rev-vdW-DF2_prefactor_over_the_top_at_300_°C_per_s": "4.2e+12", "log10_rate_constant_per_s": {"rev-vdW-DF2": [12.6, 12.6, 12.6], "r²SCAN+rVV10": [12.8, 12.8, 12.8], "optB88-vdW": [12.6, 12.6, 12.6], "RPBE": [12.5, 12.5, 12.6], "range": [0.3, 0.3, 0.2], "range_without_RPBE": [0.2, 0.2, 0.2]}}, "backward": {"rev-vdW-DF2_zero_point_change_to_the_top_eV": -0.01, "rev-vdW-DF2_prefactor_over_the_top_at_300_°C_per_s": "5.5e+12", "log10_rate_constant_per_s": {"rev-vdW-DF2": [-23.5, -17.2, -12.7], "r²SCAN+rVV10": [-26.5, -19.7, -14.8], "optB88-vdW": [-23.8, -17.4, -12.9], "RPBE": [-22.1, -16.0, -11.7], "range": [4.4, 3.7, 3.1], "range_without_RPBE": [3.0, 2.5, 2.1]}}}, "in_rev-vdW-DF2": {"apart": {"NO*": "N to 3 W; O to 1 W", "N*": "N to 3 W", "O*": "O to 3 W"}, "along_the_path": {"before": {"eV_against_the_top_on_the_structures_mesh": -0.01, "parting_N1–O2_Å": 1.45, "bonded": "N to 3 W; O to 1 W"}, "top": {"eV_against_the_top_on_the_structures_mesh": 0.0, "parting_N1–O2_Å": 1.46, "bonded": "N to 3 W; O to 1 W"}, "after": {"eV_against_the_top_on_the_structures_mesh": -3.3, "parting_N1–O2_Å": 2.85, "bonded": "N to 3 W; O to 3 W"}}, "at_the_top": {"bonds_to_the_slab_Å": {"N1–W(s)": [2.02, 2.05, 2.25], "O2–W(s)": [1.99]}, "own_bonds_Å": {"N1–O2": 1.46}, "bader_charge_e": -1.43, "bader_charges_e": {"N1": -0.79, "O2": -0.64}, "work_function_eV": {"clean": 5.02, "with_it": 5.19}, "d_band_centre_of_the_bonded_atoms_when_clean_eV": 0.0, "largest_move_of_a_slab_atom_Å": 0.1, "wavenumbers_cm-1": "50 261 369 484 530 747", "structure_Å": "N1 0.00 0.00 1.29; O2 0.11 -1.32 1.92; W(s) -0.47 -1.85 0.10; W(s) -1.45 0.79 0.07; W(s) 1.39 0.76 0.04"}}, "doubts": ["Some of these results are doubtful; see the notes after them."], "notes_on_the_results": {"doubts": ["On a rigid slab the saddle has no imaginary mode, so its lowest one is left out of the rates."]}, "run_times": ["a search for a fragment's poses with the learned potential PET-MAD (66 atoms): 107 s on 16 vCPUs (AMD EPYC).", "a search for a step's saddles with the learned potential PET-MAD (66 atoms): 338 s on 16 vCPUs (AMD EPYC).", "rev-vdW-DF2 search for a saddle and its ends in our DFT code, with the learned potential PET-MAD choosing the steps (66 atoms): 1,423 s on 16 vCPUs (Intel Xeon).", "rev-vdW-DF2 relaxation of a slab in our DFT code (64 atoms): 78 s on 16 vCPUs (Intel Xeon).", "rev-vdW-DF2 single point on a slab in our DFT code, with a search for lower electronic states, 3 runs (64 to 66 atoms): 35 to 446 s each on 16 vCPUs (AMD EPYC).", "r²SCAN+rVV10 single point on a slab in our DFT code, with a search for lower electronic states, 2 runs (64 to 66 atoms): 117 to 196 s each on 16 vCPUs (AMD EPYC, Intel Xeon).", "optB88-vdW single point on a slab in our DFT code, with a search for lower electronic states, 2 runs (64 to 66 atoms): 37 to 75 s each on 16 vCPUs (AMD EPYC).", "RPBE single point on a slab in our DFT code, with a search for lower electronic states, 2 runs (64 to 66 atoms): 36 to 66 s each on 16 vCPUs (AMD EPYC, Intel Xeon).", "searches for saddles and their ends with a learned potential, and not DFT (66 atoms): 21 s on one shared H100.", "rev-vdW-DF2 force constants of an adsorbate by finite differences in our DFT code (66 atoms): 392 s on 16 vCPUs (Intel Xeon)."]}